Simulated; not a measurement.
{"formula": "La6ZnIn2", "space_group": "P-62m", "property": "Bader charges", "method": {"name": "r²SCAN, with Bader's analysis of the density", "program": "our DFT code", "known_error": "In our tests on over 100 crystals, our DFT code's and VASP's mean charges of an element differed by 0.01 e in the median, and by about 0.3 e at most, in perchlorates, where our DFT code's match a calculation with all the electrons."}, "notes": ["Sites are numbered by element in the order of the structure's list, and are given only where an element's atoms differ by 0.05 e or more.", "A Bader charge is not an oxidation state: in a salt it's usually smaller, and in an alloy it also counts how the atoms share the space.", "Our own script averages the atoms' charges, and gives any maximum of the density on a bond between two like atoms of a non-metal or metalloid to those atoms."], "caution": "Some of these results are doubtful; see the notes after them.", "values": {"mean_charges_e": null}, "structure": {"cell": {"a": 9.274, "c": 3.93}, "sites": [["La", "3f", 0.399, 0, 0], ["La", "3g", 0.7378, 0, 0.5], ["Zn", "1a", 0, 0, 0], ["In", "2d", "1/3", "2/3", 0.5]], "relaxed_in": "r²SCAN", "starting_structure": "a calculated one from the Alexandria database"}, "ground_state": {"method": "r²SCAN", "program": "our DFT code", "energy_above_hull_meV_per_atom": 42, "magnetic_order": "ferrimagnetic", "kind_of_order_is_decided_in_this_method": false}, "notes_on_the_results": {"notes": ["A run for this analysis departs from the ground state's: a moment differs by 0.25 μB. So one of the two isn't converged, or they are in different states. For that reason its figures, which follow, don't count as the crystal's values.", "Bader charges, in e, as each element's mean: La +0.77, Zn −1.54 and In −1.54.", "Where an element's atoms differ, their charges by site are: La1 +0.83 and La2 +0.71.", "The atoms' regions have mean volumes, in Å³, of: La 30.7, Zn 30.7 and In 39.0.", "The remaining notes are on the crystal's structure and ground state.", "Started from a learned potential's guess instead, DFT relaxes the crystal into another form, with space group P-62m and 33.12 Å³ per atom, which is 11 meV per atom lower, and which the energy above the hull doesn't count.", "The magnetic order is undecided, since the lowest states are too close to rank with confidence. DFT often gives a metal weak moments that the real one lacks, so this one's may not be real."]}, "run_times": {"this_property": ["Our DFT code, r²SCAN single point with Bader charges, 2 runs (9 atoms, 468 k-points, spin-polarised): 3.1 to 3.4 min each on 16 vCPUs (AMD EPYC)."]}}